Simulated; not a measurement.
{"formula": "FeIn2S4", "space_group": "I-42m", "property": "refractive index and optical absorption", "method": {"name": "r²SCAN+rVV10 by independent particles, moved to HSE06's gap, without excitons, local fields, phonons or spin–orbit coupling", "program": "dft", "known_error": "We have no test on magnets, and in our tests on 54 other crystals with direct gaps over 1.2 eV, it missed the refractive index measured below the gap by 3% on average."}, "notes": ["Spin–orbit coupling, which is left out, may change the gap and this spectrum.", "HSE06 can open a false gap in a magnetic chalcogenide, pnictide or intermetallic compound of V, Cr, Fe, Co or Ni that is really a metal, or make a real gap far too wide: in one of our tests three times the measured one.", "The onsets share the error of HSE06's gap. In our tests on 44 magnetic insulators of 3d metals, HSE06 missed the measured gap, mostly an edge of absorption, by 0.7 eV on average, and was usually too wide.", "The remaining notes are on the crystal's structure and ground state.", "Without a U, the gap in r²SCAN+rVV10 of a compound with moments on an open d shell can be several times too narrow.", "r²SCAN+rVV10 can choose the wrong magnetic order, or give one to a crystal that really has none."], "caution": "Some of these results are doubtful; see the notes after them.", "values": {"refractive_index_at_long_wavelengths": 2.3, "electronic_permittivity": 5.3, "refractive_index_at_589_nm": 2.43, "refractive_index_at_589_nm_by_polarisation": {"across c": 2.42, "along c": 2.47}, "birefringence_at_long_wavelengths": 0.053, "birefringence_at_589_nm": 0.07, "abbe_number": null, "onset_of_direct_absorption_at_1_per_μm_eV": 2.49, "onset_above_band_gap_eV": 0.43, "onset_of_direct_absorption_at_10_per_μm_eV": 3.08, "direct_absorption_at_589_nm_per_μm": 0, "efficiency_of_an_ideal_solar_cell_0.5_μm_thick_by_direct_absorption_percent": 10.6}, "measured": ["Measured on In2FeS4 (alloy, Fd-3m): electronic permittivity 6.8 (far-infrared reflectivity at room temperature)."], "structure": {"cell": {"a": 5.554, "c": 10.929}, "sites": [["Fe", "2a", 0, 0, 0], ["In", "4d", 0, 0.5, 0.25], ["S", "8i", 0.2505, 0.2505, 0.112]], "relaxed_in": "r²SCAN+rVV10", "starting_structure": "a calculated one from the Alexandria database"}, "ground_state": {"method": "r²SCAN+rVV10", "program": "dft", "energy_above_hull_meV_per_atom": 36, "magnetic_order": "antiferromagnetic"}, "notes_on_the_results": {"notes": ["Every transition is moved up by 1.66 eV, which makes the least direct gap 2.20 eV, as in HSE06. The band gap in HSE06 is 2.06 eV, and without phonons nothing is absorbed between the two.", "The transition across r²SCAN+rVV10's least direct gap is weak: its Kane energy 2|p|²/m is 0.01 eV, as a mean over polarisations (0.02 across c and 0.00 along c). The first transition at that point whose mean Kane energy is 1 eV or more lies 1.11 eV higher.", "Some polarisation reaches 1 per μm at 2.37 eV, and at 2.95 eV all of them do, a spread of 0.58 eV. By axis, it is first reached at 2.45 eV across c and 2.89 eV along c.", "Up to 9 eV, the mean ε₂, smoothed by 0.1 eV, has peaks of 1.8 at 3.1 eV and 7.4 at 7.4 eV.", "The mean index rises by 0.1264 from 656 to 486 nm, for an Abbe number of 11.4, which doesn't count, since the crystal absorbs at or near those wavelengths.", "Sunlight (AM1.5G) offers 13.4 mA/cm² above the band gap of 2.06 eV, of which a film 500 nm thick on a mirror, with no reflection at its front, absorbs 6.6 by direct transitions. With only the radiative loss of a perfect absorber with that gap, a film's efficiency would be 10.6%. That is as uncertain as the absorption near the edge.", "The shift exceeds the gap that it corrects, so the strength of the absorption near the edge is uncertain. Where that absorption is strong, the index is uncertain too, even at long wavelengths. In a magnet one shift for all transitions is crude, and those within an ion's own shell, which colour many such crystals, are missing.", "The order of its spins splits polarisations that the given structure makes alike, so the spread of the onsets is unsure, and the birefringence may owe something to that order.", "The remaining notes are on the crystal's structure and ground state.", "Another structure of this formula, one from the Materials Project in space group Fd-3m, lies 28 meV per atom below the crystal."]}, "run_times": {"this_property": ["HSE06 single point with band energies (14 atoms, 24 k-points, bands at 6 k-points, spin-polarised): 60 s on 16 vCPUs (AMD EPYC).", "r²SCAN+rVV10 single point with independent-particle optics (14 atoms, 128 k-points, 64-point k-mesh for the optics, 139 bands, k·p interpolation between the k-points, spin-polarised): 53 s on 16 vCPUs (AMD EPYC).", "r²SCAN+rVV10 single point with independent-particle optics (14 atoms, 128 k-points, 1 k-point for the optics, 31 empty bands, spin-polarised): 52 s on 16 vCPUs (AMD EPYC).", "Together these used 44 vCPU-minutes."]}}